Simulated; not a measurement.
{"formula": "Ti2TaSb", "space_group": "Ama2", "property": "Bader charges", "method": {"name": "r²SCAN, with Bader's analysis of the density", "program": "our DFT code", "known_error": "In our tests on over 100 crystals, our DFT code's and VASP's mean charges of an element differed by 0.01 e in the median, and by about 0.3 e at most, in perchlorates, where our DFT code's match a calculation with all the electrons."}, "notes": ["Sites are numbered by element in the order of the structure's list, and are given only where an element's atoms differ by 0.05 e or more.", "A Bader charge is not an oxidation state: in a salt it's usually smaller, and in an alloy it also counts how the atoms share the space.", "Our own script averages the atoms' charges, and gives any maximum of the density on a bond between two like atoms of a non-metal or metalloid to those atoms.", "Electrons between the atoms, as in an electride, count as an atom's unless the density has a maximum there.", "The values leave out spin–orbit coupling.", "The remaining notes are on the crystal's structure and ground state.", "r²SCAN can give a metal moments that are too large, or that the real one lacks, and can choose the wrong order."], "values": {"mean_charges_e": {"Ti": 0.89, "Ta": -0.28, "Sb": -1.5}, "charges_of_unlike_sites_e": {"Ti1": 0.8, "Ti2": 0.98}, "mean_basin_volumes_Å3": {"Ti": 12.4, "Ta": 20.8, "Sb": 26.2}}, "structure": {"cell": {"a": 5.225, "b": 7.418, "c": 7.408}, "sites": [["Ti", "4a", 0, 0, 0], ["Ti", "4b", 0.25, 0.1296, 0.389], ["Ta", "4b", 0.25, 0.3809, 0.1365], ["Sb", "4b", 0.25, 0.2575, 0.7592]], "relaxed_in": "r²SCAN", "starting_structure": "a calculated one from the Open Quantum Materials Database"}, "ground_state": {"method": "r²SCAN", "program": "our DFT code", "energy_above_hull_meV_per_atom": 83, "magnetic_order": "ferromagnetic"}, "run_times": {"this_property": ["Our DFT code, r²SCAN single point with Bader charges, 2 runs (8 atoms, 600 k-points, spin-polarised): 41 s to 2.8 min each on 16 vCPUs."]}}